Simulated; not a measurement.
{"formula": "TiTaNb2C4", "space_group": "P2/m", "property": "orbital make-up of the electronic states", "method": {"name": "r²SCAN, with Löwdin's projections of the states", "program": "our DFT code", "known_error": "In our tests on 61 crystals, our DFT code and VASP agreed within 0.05 eV on a centre and 1 point on a share nine times in ten, but another choice of orbitals often changes a share by 10 to 60% of itself, and typically moves a centre by 0.1 eV, or by 0.3 for an early metal's d and 0.7 for a metal's p."}, "notes": ["Our DFT code projects the states on free atoms' orbitals, made orthogonal by Löwdin's method, and our own script averages over energy, so counts and shares are approximate.", "A shell's centre is the mean energy of the middle 80% of its filled states, over all its element's atoms, and its marks are the means around their 10% and 90% points. Its count includes its share of the bonds, so a formally empty shell has one too.", "Energies are from the Fermi level, and states are counted down to −17 eV. A shell may have gaps between its marks, so its centre is a mean and needn't be a level. Weight in a distant band can pull a mark far out, and the centre too.", "Densities of states are of both spins, and are converged to about 5%, except beside narrow peaks and in dips. Those at the Fermi level are averaged over about 0.1 eV, so beside a steep edge they take in its tail.", "The rest of the states lies in shells that aren't named, such as most elements' outer s, or in no orbital, as between the atoms. Most metals' empty p shells aren't projected on, so their neighbours' counts and shares take in part of that weight.", "These states are calculated without spin–orbit coupling, which would split Ta 5d."], "values": {"filled_shells": {"Ti 3d": {"electrons_per_atom": 2.7, "centre_eV": -3.79, "lower_mark_eV": null, "upper_mark_eV": -0.9}, "Ta 5d": {"electrons_per_atom": 3.6, "centre_eV": null, "lower_mark_eV": null, "upper_mark_eV": -1.7}, "Nb 4d": {"electrons_per_atom": 3.9, "centre_eV": null, "lower_mark_eV": null, "upper_mark_eV": -1.1}, "C 2p": {"electrons_per_atom": 3.3, "centre_eV": -4.37, "lower_mark_eV": -6.3, "upper_mark_eV": -1.9}}, "states_at_the_fermi_level_per_eV_per_atom": 0.34, "mean_states_per_eV_per_atom_in_ranges_from_the_fermi_level": {"−1.5 to 0 eV": 0.24, "−0.3 to 0 eV": 0.3, "0 to 0.3 eV": 0.33, "0 to 1.5 eV": 0.43}, "shares_at_the_fermi_level_percent": {"Nb 4d": 43, "C 2p": 24, "Ti 3d": 16, "Ta 5d": 13, "the rest": 4}, "states_at_the_fermi_level_per_eV_per_atom_of_its_element": {"Ti 3d": 0.45, "Ta 5d": 0.35, "Nb 4d": 0.58, "C 2p": 0.16}}, "structure": {"cell": {"a": 5.435, "b": 3.139, "c": 5.445, "beta": 109.38}, "sites": [["Ti", "1a", 0, 0, 0], ["Ta", "1e", 0.5, 0.5, 0], ["Nb", "1f", 0, 0.5, 0.5], ["Nb", "1g", 0.5, 0, 0.5], ["C", "2m", 0.2499, 0, 0.7549], ["C", "2n", 0.2468, 0.5, 0.2445]], "relaxed_in": "r²SCAN", "starting_structure": "a calculated one from the Alexandria database"}, "ground_state": {"method": "r²SCAN", "program": "our DFT code", "energy_above_hull_meV_per_atom": 6, "magnetic_order": "none"}, "notes_on_the_results": {"notes": ["Part of Ta 5d lies far down, among the s bands, which pull its lower mark down to −11.1 eV, and can pull its centre too, which comes out at −5.10 eV, so neither is given as a value.", "Part of Nb 4d lies far down, among the s bands, which pull its lower mark down to −10.4 eV, and can pull its centre too, which comes out at −4.68 eV, so neither is given as a value.", "Part of Ti 3d lies far down, among the s bands, which pull its lower mark down to −8.7 eV, so that isn't given as a value.", "Within 1.5 eV of the Fermi level the density of states, per eV and atom and averaged over about 0.1 eV, is highest (0.64) at the upper end of that range. Within 1.5 eV of the Fermi level it is lowest (0.14) at the lower end of that range."]}, "run_times": {"this_property": ["Our DFT code, r²SCAN single point with density of states (8 atoms, 539 k-points, 3,549-point k-mesh for the density of states): 18 s on 16 vCPUs (AMD EPYC)."]}}